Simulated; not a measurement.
{"formula": "Ta4NiAl", "space_group": "P4/mcc", "property": "orbital make-up of the electronic states", "method": {"name": "r²SCAN, with Löwdin's projections of the states", "program": "our DFT code", "known_error": "In our tests on 61 crystals, our DFT code and VASP agreed within 0.05 eV on a centre and 1 point on a share nine times in ten, but another choice of orbitals often changes a share by 10 to 60% of itself, and typically moves a centre by 0.1 eV, or by 0.3 for an early metal's d and 0.7 for a metal's p."}, "notes": ["Our DFT code projects the states on free atoms' orbitals, made orthogonal by Löwdin's method, and our own script averages over energy, so counts and shares are approximate.", "A shell's centre is the mean energy of the middle 80% of its filled states, over all its element's atoms, and its marks are the means around their 10% and 90% points. Its count includes its share of the bonds, so a formally empty shell has one too.", "Energies are from the Fermi level, and states are counted down to −12 eV, or −17 for Ta 5d and Al 3p. A shell may have gaps between its marks, so its centre is a mean and needn't be a level. Weight in a distant band can pull a mark far out, and the centre too.", "Densities of states are of both spins, and are converged to about 5%, except beside narrow peaks and in dips. Those at the Fermi level are averaged over about 0.1 eV, so beside a steep edge they take in its tail.", "The rest of the states lies in shells that aren't named, such as most elements' outer s, or in no orbital, as between the atoms. Most metals' empty p shells aren't projected on, so their neighbours' counts and shares take in part of that weight.", "These states are calculated without spin–orbit coupling, which would split Ta 5d."], "values": {"filled_shells": {"Ta 5d": {"electrons_per_atom": 4.0, "centre_eV": -2.08, "lower_mark_eV": -4.6, "upper_mark_eV": -0.5}, "Ni 3d": {"electrons_per_atom": 8.7, "centre_eV": -2.98, "lower_mark_eV": -4.2, "upper_mark_eV": -1.4}, "Al 3p": {"electrons_per_atom": 2.5, "centre_eV": -3.09, "lower_mark_eV": -6.6, "upper_mark_eV": -0.8}}, "states_at_the_fermi_level_per_eV_per_atom": 0.7, "mean_states_per_eV_per_atom_in_ranges_from_the_fermi_level": {"−1.5 to 0 eV": 0.99, "−0.3 to 0 eV": 0.6, "0 to 0.3 eV": 0.7, "0 to 1.5 eV": 0.63}, "shares_at_the_fermi_level_percent": {"Ta 5d": 79, "Ni 3d": 9, "Al 3p": 2, "the rest": 10}, "states_at_the_fermi_level_per_eV_per_atom_of_its_element": {"Ta 5d": 0.82, "Ni 3d": 0.37, "Al 3p": 0.084}}, "structure": {"cell": {"a": 6.292, "c": 4.954}, "sites": [["Ta", "8m", 0.1445, 0.332, 0], ["Ni", "2a", 0, 0, 0.25], ["Al", "2c", 0.5, 0.5, 0.25]], "relaxed_in": "r²SCAN", "starting_structure": "a calculated one from the Alexandria database"}, "ground_state": {"method": "r²SCAN", "program": "our DFT code", "energy_above_hull_meV_per_atom": 46, "magnetic_order": "none"}, "notes_on_the_results": {"notes": ["Within 1.5 eV of the Fermi level the density of states, per eV and atom and averaged over about 0.1 eV, is highest (1.45) at −1.10 eV. Within 1.5 eV of the Fermi level it is lowest (0.36) at +1.45 eV."]}, "run_times": {"this_property": ["Our DFT code, r²SCAN single point with density of states (12 atoms, 252 k-points, 1,573-point k-mesh for the density of states): 19 s on 16 vCPUs (AMD EPYC)."]}}